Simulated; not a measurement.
{"formula": "LaRh2Bi3", "space_group": "Pmc2_1", "property": "Bader charges", "method": {"name": "r²SCAN, with Bader's analysis of the density", "program": "our DFT code", "known_error": "In our tests on over 100 crystals, our DFT code's and VASP's mean charges of an element differed by 0.01 e in the median, and by about 0.3 e at most, in perchlorates, where our DFT code's match a calculation with all the electrons."}, "notes": ["Sites are numbered by element in the order of the structure's list, and are given only where an element's atoms differ by 0.05 e or more.", "A Bader charge is not an oxidation state: in a salt it's usually smaller, and in an alloy it also counts how the atoms share the space.", "Our own script averages the atoms' charges, and gives any maximum of the density on a bond between two like atoms of a non-metal or metalloid to those atoms.", "Electrons between the atoms, as in an electride, count as an atom's unless the density has a maximum there.", "The values leave out spin–orbit coupling."], "values": {"mean_charges_e": {"La": 1.43, "Rh": -0.81, "Bi": 0.06}, "charges_of_unlike_sites_e": {"Rh1": -0.67, "Rh2": -0.95, "Bi1": 0.17, "Bi2": -0.12, "Bi3": 0.14}, "mean_basin_volumes_Å3": {"La": 21.8, "Rh": 22.2, "Bi": 26.6}}, "structure": {"cell": {"a": 4.646, "b": 8.437, "c": 7.447}, "sites": [["La", "2a", 0, 0.0713, 0], ["Rh", "2a", 0, 0.3296, 0.2322], ["Rh", "2b", 0.5, 0.158, 0.717], ["Bi", "2a", 0, 0.3418, 0.6268], ["Bi", "2b", 0.5, 0.1641, 0.3339], ["Bi", "2b", 0.5, 0.3874, 0.9821]], "relaxed_in": "r²SCAN", "starting_structure": "a calculated one from the Alexandria database"}, "ground_state": {"method": "r²SCAN", "program": "our DFT code", "energy_above_hull_meV_per_atom": 101, "magnetic_order": "none"}, "run_times": {"this_property": ["Our DFT code, r²SCAN single point with Bader charges (12 atoms, 320 k-points): 25 s on 16 vCPUs (AMD EPYC)."]}}